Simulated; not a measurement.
{"formula": "MnV2O4", "space_group": "I4_1/a", "property": "surface energy and band edges", "of": {"face": "(0 0 1)", "terminations": ["half a plane of Mn, with 2 O at 0.96 Å beneath it as cut", "half a plane of Mn, with 2 O at 0.96 Å beneath it as cut"]}, "method": {"name": "r²SCAN+U (U = 1.7 eV on Mn and 1 eV on V) on a slab", "program": "dft", "known_error": "Magnets with a gap are untested, and on ten faces of other crystals ionisation energies were on average 0.8 eV too low in r²SCAN and 0.4 eV off in HSE06, and up to 1.7 and 1.1 too low. No slab in those tests had a U."}, "notes": ["Those differ slightly, which adds to the error of any difference between the runs, and can by itself fail a check.", "The slab was started in the crystal's magnetic order, and no other was tried at the face.", "The band edges are the crystal's own, and leave out the face's states in the gap, which either side may hold.", "The moments are sizes, for each element's outermost atoms, however deep those lie. Each is within a sphere whose radius is about 0.4 of its atom's shortest bond, so a change in that bond at the face changes the value by that alone.", "The cut leaves half of one plane on each side, and a face that ends in a whole plane can have very different values.", "The cut breaks 10.7 V–O (2.01 Å) and 5.4 Mn–O (2.04 Å) bonds per nm², for the two new faces together.", "The slab's two sides end in the same planes, but their atoms may lie differently, so its energy and stress are their means, and any pair of numbers has one for each.", "The slab is bare and stoichiometric. A learned potential (PET-OMat) chose its cut and starting positions, from which r²SCAN+U relaxed it, with its middle held. A reconstruction may have been missed.", "The remaining notes are on the crystal's structure and ground state.", "In our tests on oxides, the gap in r²SCAN with a U missed measured ones by 0.5 eV on average, and was about as often too wide as too narrow.", "r²SCAN+U can choose the wrong magnetic order, or give one to a crystal that really has none.", "With a U, an order of the d orbitals can distort a crystal far more than it really does."], "caution": "Some of these results are doubtful; see the notes after them.", "structure": {"origin_choice": 2, "cell": {"a": 6.107, "c": 8.327}, "sites": [["Mn", "4a", 0, 0.25, 0.125], ["V", "8d", 0, 0, 0.5], ["O", "16f", 0.0083, 0.0287, 0.7401]], "relaxed_in": "r²SCAN+U (U = 1.7 eV on Mn and 1 eV on V)", "starting_structure": "a measured one from the Crystallography Open Database", "slab": {"atoms": 140, "thickness_A": 20.8, "surface_cell": {"a": 8.64, "b": 8.64, "gamma": 90.0}}}, "values": {"mean_surface_energy_J_per_m2": 1.43, "ionisation_energy_eV": [4.12, 4.14], "electron_affinity_eV": [2.76, 2.78], "filled_surface_states_above_valence_top_eV": 0.21, "mean_tensile_surface_stress_averaged_over_directions_N_per_m": 1.4, "outer_atoms_move_out_from_slab_middle_A": [{"Mn": -0.8}, {"Mn": -0.79}], "moment_within_spheres_of_topmost_atoms_μB": [{"Mn": 3.92, "V": 1.47}, {"Mn": 3.97, "V": 1.46}], "their_moment_within_spheres_in_the_crystal_μB": [{"Mn": 4.02, "V": 1.51}, {"Mn": 4.02, "V": 1.51}]}, "ground_state": {"method": "r²SCAN+U", "program": "dft", "energy_above_hull_meV_per_atom": 0, "magnetic_order": "ferrimagnetic"}, "notes_on_the_results": {"notes": ["Relaxing moves Mn atoms by up to 1.2 Å, so the values are of a face that has rearranged, and may no longer end as it was cut.", "A calculation of the band edges in HSE06 failed.", "In the slab's middle, the orbitals that have a U started from the crystal's own filling. Near its faces they went on from a thinner slab's, which had started from that too. The free atoms were slightly shaken. Some or all of the outer V ions ended in another filling than the crystal's. The outer ions' other fillings weren't searched, and one may lie lower.", "The remaining notes are on the crystal's structure and ground state.", "The crystal's relaxation began in space group Fd-3m with 14 atoms in the primitive cell, and didn't keep that symmetry."]}, "run_times": {"this_property": ["The learned potential PET-OMat, first guess at the structure, which DFT may not use (14 atoms): 8 s on 4 vCPUs (AMD EPYC).", "The learned potential PET-OMat, screening and relaxations of candidate slabs, 3 runs (at most 96 atoms): from 2.5 min (1 face) to 4.7 min (13 faces) on 16 vCPUs (AMD EPYC), summing to 10 min.", "r²SCAN+U single point, 27 runs (spin-polarised): from 16 s (28 atoms, 54 k-points) to 32 min (140 atoms, 9 k-points, cell with vacuum) on 16 vCPUs, summing to 2.0 h.", "r²SCAN+U single point, 4 runs (spin-polarised): from 21 s (14 atoms, 80 k-points) to 62 s (28 atoms, 40 k-points) on 4 vCPUs (AMD EPYC), summing to 2.4 min.", "r²SCAN+U single point, 7 runs (spin-polarised, cell with vacuum): from 6.2 min (70 atoms, 100 k-points) to 2.1 h (140 atoms, 49 k-points) on 32 vCPUs, summing to 4.2 h.", "r²SCAN+U relaxation in a fixed cell, 15 runs (spin-polarised): from 27 s (14 atoms, 80 k-points, 6 steps) to 20 min (84 atoms, 4 k-points, cell with vacuum, 26 steps) on 16 vCPUs (AMD EPYC), summing to 99 min.", "r²SCAN+U relaxation in a fixed cell, 2 runs (spin-polarised, cell with vacuum): 14 min (140 atoms, 12 k-points, 8 steps) and 17 min (70 atoms, 49 k-points, 14 steps) on 32 vCPUs (AMD EPYC).", "r²SCAN+U single point with band energies, 3 runs (140 atoms, spin-polarised, cell with vacuum): from 11 min (9 k-points, bands at 20 k-points) to 12 min (8 k-points, bands at 22 k-points) on 16 vCPUs (AMD EPYC), summing to 35 min.", "r²SCAN+U single point with band energies (14 atoms, 4×4×4 k-mesh, bands at 1 k-point, spin-polarised): 11 s on 4 vCPUs (AMD EPYC).", "r²SCAN+U single point with band energies (140 atoms, 15 k-points, bands at 17 k-points, spin-polarised, cell with vacuum): 8.6 min on 32 vCPUs (AMD EPYC).", "HSE06 single point with band energies (14 atoms, 4×4×4 k-mesh, bands at 2 k-points, spin-polarised): 50 s on 16 vCPUs (Intel Xeon).", "HSE06 single point, with its SCF unconverged, 4 runs (84 atoms, spin-polarised, cell with vacuum): from 14 min to 27 min (both of those: 6 k-points) on 32 vCPUs (AMD EPYC), summing to 72 min.", "HSE06 single point, with its SCF unconverged (42 atoms, 16 k-points, spin-polarised, cell with vacuum): 9.6 min on 16 vCPUs (AMD EPYC).", "HSE06 single point, unfinished, 3 runs (84 atoms, spin-polarised, cell with vacuum): from 5.0 h (4 k-points) to 5.0 h (6 k-points) on 32 vCPUs, summing to 15 h.", "r²SCAN+U relaxation in a fixed cell (14 atoms, 1,400 k-points, spin-polarised, 7 steps): 48 min on 16 vCPUs (AMD EPYC).", "HSE06 single point (42 atoms, 16 k-points, spin-polarised, cell with vacuum): 4.6 h on 16 vCPUs (AMD EPYC).", "HSE06 single point (84 atoms, 4 k-points, spin-polarised, cell with vacuum): 4.3 h on 32 vCPUs (AMD EPYC).", "Together these used 973 vCPU-hours.", "These runs were for 7 cuts of its faces together."]}}